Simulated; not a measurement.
{"formula": "VO2", "space_group": "P-1", "property": "lattice thermal conductivity", "of": {"temperature_K": 600}, "method": {"name": "the phonons' Boltzmann equation with three-phonon, four-phonon and isotope scattering but none by spins, and wave-like tunnelling between branches, on forces from r²SCAN+U", "program": "The DFT code, phono3py 4.13 and FourPhonon 1.3, with our own scripts for the force constants", "known_error": "In our test of r²SCAN near 300 K on 7 crystals with such strongly damped phonons, it was typically a factor of 1.4 from the measured value, and mostly too low. None of those was a metal or a magnet, or held hydrogen."}, "notes": ["The conductivity is a mean over directions, for the perfect lattice as it is at 0 K, whether or not that survives to this temperature.", "The force constants were fitted to the forces in 142 randomly displaced supercells, with Born charges found by perturbation theory with PBEsol+U, on the crystal as relaxed in that, with a U of 2.4 eV on V.", "The forces are those of the ferromagnetic state that was calculated, at 0 K. Heat that the spins carry is left out, and so is their scattering of phonons. That scattering would lower the lattice's part, above all where the spins are disordered. In our test at 300 K, MnF₂, MnO and MnTe, and NiO and Fe₂O₃ with a U, came out at 0.7 to 1.4 times their measured conductivities, but Cr₂O₃ at 3.4 times.", "The strongest bonds set the cubic forces' share, which says little of a loosely held atom.", "The carriers' medians are weighted by the heat that each mode carries, and that of the free path needn't be the product of the other two. These medians follow whichever modes still carry the heat, so more scattering can raise them.", "Branches are counted from the lowest at each wavevector.", "The phonons' mesh has 567 wavevectors, and a listed mode's share of the heat is that of all its equivalent wavevectors together. The modes nearest Γ also stand for the longer waves that the mesh misses, so their shares, and those of the lowest frequencies, depend on the mesh. The four-phonon rates are sampled at random, so the lifetime and share of a mode that is scattered mostly that way can be far off.", "Tunnelling between branches is in the conductivity, and is left out of the shares of the heat and of the medians.", "An element's sites are numbered in the order in which the structure lists them.", "The heat capacity and the diffusivity too are the vibrations' alone.", "Wavevectors q are in the reciprocal axes of the conventional cell.", "The remaining notes are on the crystal's structure and ground state.", "r²SCAN+U can choose the wrong magnetic order, or give one to a crystal that really has none.", "A U can give moments to a compound with one d electron that really has none, as it does the metal SrVO₃, and VO₂, whose ions really pair."], "caution": "Some of these results are doubtful; see the notes after them.", "structure": {"cell": {"a": 5.208, "b": 5.362, "c": 7.161, "alpha": 81.48, "beta": 69.97, "gamma": 63.04}, "sites": [["V", "1a", 0, 0, 0], ["V", "2i", 0.2098, 0.5049, 0.6192], ["V", "2i", 0.4094, 0.0164, 0.2268], ["O", "2i", 0.0603, 0.7401, 0.8109], ["O", "2i", 0.1911, 0.1804, 0.777], ["O", "2i", 0.2229, 0.2995, 0.3925], ["O", "2i", 0.3792, 0.7168, 0.4096], ["O", "2i", 0.3921, 0.8261, 0.0184]], "relaxed_in": "r²SCAN+U (U = 1 eV on V)", "starting_structure": "a calculated one from the Alexandria database"}, "values": {"conductivity_W_per_m_K": 2.6, "conductivity_by_axis_W_per_m_K": {"a": 2.2, "b": 3.0, "c": 2.7}, "principal_conductivities_W_per_m_K": [1.8, 2.7, 3.2], "isotopically_pure_conductivity_W_per_m_K": 2.6, "conductivity_in_100_nm_grains_W_per_m_K": 2.4, "conductivity_by_axis_within_one_100_nm_grain_W_per_m_K": {"a": 2.1, "b": 2.8, "c": 2.5}, "frequency_below_which_heat_is_carried_in_100_nm_grains_cm-1": {"50%": 96, "90%": 474}, "percent_of_heat_by_the_lowest_three_branches_in_100_nm_grains": 61, "lattice_thermal_diffusivity_mm2_per_s": 0.76, "isochoric_heat_capacity_MJ_per_m3_K": 3.39, "heat_carriers": {"median_free_path_nm": 5.6, "median_speed_km_per_s": 3.6, "median_lifetime_ps": 1.5, "percent_of_heat_capacity_that_carries_half_the_heat": 0.8}, "frequency_below_which_heat_is_carried_cm-1": {"50%": 82, "90%": 401}, "percent_of_heat_by_frequency_cm-1": {"0 to 100": 59, "100 to 200": 16, "200 to 300": 9, "300 to 400": 6, "400 to 500": 2, "500 to 600": 2, "600 to 700": 2, "over 700": 4}, "percent_of_heat_by_branch": {"1": 20, "2": 29, "3": 17, "4": 2, "5": 2, "6": 2, "7 to 45": 29}, "modes_that_carry_the_most_heat": [{"branch": 3, "at": "q = (0, 0, 1/7)", "equivalent_wavevectors": 2, "frequency_cm-1": 55, "speed_km_per_s": 7.5, "lifetime_ps": 6.0, "percent_of_heat": 3.1}, {"branch": 1, "at": "q = (0, 0, 1/7)", "equivalent_wavevectors": 2, "frequency_cm-1": 31, "speed_km_per_s": 4.2, "lifetime_ps": 18, "percent_of_heat": 2.9}, {"branch": 3, "at": "q = (1/9, 1/9, 0)", "equivalent_wavevectors": 2, "frequency_cm-1": 66, "speed_km_per_s": 7.3, "lifetime_ps": 3.8, "percent_of_heat": 2.0}, {"branch": 2, "at": "q = (1/9, 1/9, 0)", "equivalent_wavevectors": 2, "frequency_cm-1": 40, "speed_km_per_s": 4.9, "lifetime_ps": 8.4, "percent_of_heat": 2.0}, {"branch": 1, "at": "q = (1/9, 1/9, 1/7)", "equivalent_wavevectors": 2, "frequency_cm-1": 37, "speed_km_per_s": 4.8, "lifetime_ps": 8.0, "percent_of_heat": 1.8}, {"branch": 2, "at": "q = (1/9, 0, 0)", "equivalent_wavevectors": 2, "frequency_cm-1": 35, "speed_km_per_s": 4.0, "lifetime_ps": 10, "percent_of_heat": 1.6}, {"branch": 2, "at": "q = (0, 1/9, 0)", "equivalent_wavevectors": 2, "frequency_cm-1": 35, "speed_km_per_s": 4.5, "lifetime_ps": 8.0, "percent_of_heat": 1.6}, {"branch": 2, "at": "q = (0, 1/9, −1/7)", "equivalent_wavevectors": 2, "frequency_cm-1": 42, "speed_km_per_s": 4.2, "lifetime_ps": 11, "percent_of_heat": 1.6}], "heat_capacity_weighted_anharmonic_linewidth_percent_of_frequency": 7.0, "cubic_forces_at_classical_thermal_displacements_percent_of_harmonic": 22, "four_phonon_percent_of_heat_carrying_phonons_scattering": 17, "tunnelling_percent_of_conductivity": 37}, "ground_state": {"method": "r²SCAN+U", "program": "dft", "energy_above_hull_meV_per_atom": 51, "magnetic_order": "ferromagnetic"}, "notes_on_the_results": {"notes": ["The direction of the lowest principal value lies 36° from the normal to b and c.", "The conductivity would be 14% higher without four-phonon scattering, and unchanged in the relaxation-time approximation.", "Our own correction for the longest sound waves, which phono3py's mesh samples poorly, gives 9% of the conductivity.", "The grains' walls are taken to scatter every phonon. The conductivity in grains includes 0.97 W/(m K) of tunnelling, which was calculated again with the walls' scattering added to the modes' widths. The values by axis within one grain include tunnelling.", "Tunnelling isn't calculated again for the mean values without four-phonon scattering and with one isotope of each element, but is held at 0.97 W/(m K).", "By the fitted force constants, the lowest optical mode at Γ is 111 cm⁻¹, with 88% of its kinetic energy on O (36% on O1 and 20% on O2) and 12% on V; and the lowest mode of the waves that double the cell, at q = (1/2, 0, 1/2), is 79 cm⁻¹, with 62% of its kinetic energy on V (34% on V1 and 18% on V2) and 38% on O (15% on O1). A mode can be low because its atoms are heavy, so these shares needn't show which atom is held most loosely.", "At 600 K its phonons are strongly damped. Heat then also shifts their frequencies, which is left out, and can change the value by a third or more.", "A separate calculation of its harmonic spectrum, by frozen waves, found no imaginary mode at its own wavevectors.", "The remaining notes are on the crystal's structure and ground state.", "The crystal lies 51 meV per atom above another structure of this formula, one from our own calculations in space group P2_1/c.", "Another structure of this formula, a measured one (COD 3000344) in space group P2_1/c, lies 42 meV per atom below the crystal."]}, "run_times": {"this_property": ["Drawing of randomly displaced supercells: 2 s on 4 vCPUs (AMD EPYC).", "r²SCAN+U single point, 146 runs (spin-polarised): from 19 s (45 atoms, 2×2×2 k-mesh) to 3.5 min (75 atoms, 8 k-points) on 16 vCPUs, summing to 2.2 h.", "PBEsol+U single point, 4 runs (15 atoms, spin-polarised): from 8 s (32 k-points, light settings) to 16 s (60 k-points) on 4 vCPUs (AMD EPYC), summing to 47 s.", "PBEsol+U single point, 2 runs (15 atoms, spin-polarised): 17 s (256 k-points) and 20 s (245 k-points) on 16 vCPUs (AMD EPYC).", "PBEsol+U search for the lowest filling of the orbitals, 2 runs (15 atoms, 18 k-points, spin-polarised, light settings): 8 to 41 s each on 4 vCPUs (AMD EPYC).", "PBEsol+U relaxation (15 atoms, 120 k-points, spin-polarised, 8 steps): 24 s on 16 vCPUs (AMD EPYC).", "PBEsol+U single point with band energies, 3 runs (15 atoms, 245 k-points, spin-polarised): from 23 s (bands at 37 k-points) to 28 s (bands at 437 k-points) on 16 vCPUs (AMD EPYC), summing to 75 s.", "PBEsol+U DFPT permittivity and Born charges with their ground state (15 atoms, 245 k-points, further k-points of its own for the field's response, spin-polarised): 2.3 min on 16 vCPUs (AMD EPYC).", "phono3py and FourPhonon, phonon Boltzmann transport with three-phonon scattering and randomly sampled four-phonon processes, after a fit of force constants to given forces (15 atoms, 567 three-phonon q-points): 12 min on 16 vCPUs (AMD EPYC).", "Together these used 40 vCPU-hours."]}}